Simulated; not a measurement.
{"formula": "Cu2ScInO4", "space_group": "P-3m1", "property": "Seebeck coefficient against doping and temperature", "of": {"carriers": "electrons"}, "method": {"name": "Boltzmann equation at a constant relaxation time, on r²SCAN's bands with spin–orbit coupling", "program": "The DFT code and BoltzTraP2 26.3.1", "known_error": "In our only tests with gaps over 1 eV in r²SCAN, on three oxides and TiCoSb, whose gaps reach 2.2 eV, it fell short of all 14 measured coefficients, typically by a third. Our checks add no k-points between the lines that a note describes, so a value can occasionally be off by several times what they show, above all where many bands cross near an edge, as in a supercell."}, "notes": ["Each mass is that of one parabolic band with as many electrons and the same conductivity or Seebeck coefficient. Those are of the electrons alone, and count the undoped crystal's own among them.", "The values without an axis are for grains of all orientations side by side.", "While one sign of carrier conducts, the coefficient depends on how the relaxation time changes with energy, and not on its length. The second set of values has scattering in proportion to the density of states, which in doped crystals missed measurements by more, nearly always falling short, and sometimes had the wrong sign.", "The highest power factor is sought among the dopings of 10¹⁷ to 10²¹ per cm³ that give the coefficient the carriers' own sign, and leave the Fermi level within 0.5 eV of the gap.", "Doping only moves the Fermi level in the static crystal's bands, which is crude at 10²¹ per cm³. Phonon drag and polarons are left out, and whether the crystal can be so doped or so heated isn't calculated.", "The remaining notes are on the crystal's structure and ground state.", "r²SCAN binds monovalent Cu in oxides too weakly against divalent Cu and the metal, by about 0.1 eV for each Cu atom in our test against measurement. So it makes Cu₂O unstable against CuO and Cu, though the real one is stable.", "r²SCAN puts Cu's and Ag's filled d levels too high, so such a compound's gap is typically 0.8 to 1.5 eV too narrow, and can close."], "caution": "Some of these results are doubtful; see the notes after them.", "values": {"net_doping_per_cm3": [1e+18, 1e+19, 1e+20, 1e+21], "seebeck_coefficient_microvolt_per_K": {"300 K": [-417, -226, -80, null], "600 K": [-511, -315, -138, null], "900 K": [-473, -363, -176, null]}, "seebeck_coefficient_with_scattering_by_density_of_states_microvolt_per_K": {"300 K": [-367, -178, -45, null], "600 K": [-458, -264, -102, null], "900 K": [-494, -320, -144, null]}, "seebeck_coefficient_by_axis_microvolt_per_K": {"a": {"300 K": [-421, -230, -85, null], "600 K": [-518, -322, -144, null], "900 K": [-474, -371, -183, null]}, "c": {"300 K": [-403, -210, -48, null], "600 K": [-474, -277, -90, null], "900 K": [-466, -314, -121, null]}}, "conductivity_over_relaxation_time_1e18_per_ohm_m_s": {"300 K": [0.052, 0.51, 4.7, null], "600 K": [0.048, 0.48, 4.5, null], "900 K": [0.06, 0.45, 4.3, null]}, "conductivity_over_relaxation_time_by_axis_1e18_per_ohm_m_s": {"a": {"300 K": [0.062, 0.62, 6.0, null], "600 K": [0.06, 0.6, 5.9, null], "900 K": [0.078, 0.59, 5.8, null]}, "c": {"300 K": [0.031, 0.3, 2.1, null], "600 K": [0.024, 0.23, 1.7, null], "900 K": [0.023, 0.18, 1.4, null]}}, "undoped_seebeck_coefficient_microvolt_per_K": {"600 K": -524, "900 K": -333}, "undoped_seebeck_coefficient_with_scattering_by_density_of_states_microvolt_per_K": {"600 K": -832, "900 K": -553}, "undoped_seebeck_coefficient_by_axis_microvolt_per_K": {"a": {"600 K": -495, "900 K": -318}, "c": {"600 K": -689, "900 K": -443}}, "undoped_conductivity_over_relaxation_time_1e18_per_ohm_m_s": {"600 K": 0.00069, "900 K": 0.032}, "undoped_conductivity_over_relaxation_time_by_axis_1e18_per_ohm_m_s": {"a": {"600 K": 0.00088, "900 K": 0.043}, "c": {"600 K": 0.00031, "900 K": 0.012}}, "undoped_carriers_of_each_sign_per_cm3": {"600 K": 1.2e+16, "900 K": 5.9e+17}, "fermi_level_above_the_conduction_band_bottom_eV": {"300 K": [-0.06, 0.01, 0.13, null], "600 K": [-0.18, -0.05, 0.11, null], "900 K": [-0.3, -0.13, 0.08, null]}, "conductivity_mass_in_electron_masses": {"300 K": [0.55, 0.55, 0.6, null], "600 K": [0.59, 0.59, 0.63, null], "900 K": [0.62, 0.63, 0.66, null]}, "seebeck_mass_in_electron_masses": {"300 K": [0.55, 0.56, 0.6, null], "600 K": [0.57, 0.57, 0.58, null], "900 K": [0.57, 0.57, 0.56, null]}, "highest_power_factor_over_relaxation_time_1e10_W_per_m_K2_s": {"300 K": 3.2, "600 K": 8.5, "900 K": 14}, "doping_at_that_power_factor_per_cm3": {"300 K": 4e+19, "600 K": 9e+19, "900 K": 1e+20}, "seebeck_coefficient_at_that_power_factor_microvolt_per_K": {"300 K": -126, "600 K": -145, "900 K": -156}, "gap_of_these_bands_eV": 1.05}, "structure": {"cell": {"a": 3.26, "c": 11.46}, "sites": [["Cu", "2d", "1/3", "2/3", 0.2455], ["Sc", "1a", 0, 0, 0], ["In", "1b", 0, 0, 0.5], ["O", "2d", "1/3", "2/3", 0.0871], ["O", "2d", "1/3", "2/3", 0.4056]], "relaxed_in": "r²SCAN", "starting_structure": "a calculated one from the Open Quantum Materials Database"}, "ground_state": {"method": "r²SCAN", "program": "dft", "energy_above_hull_meV_per_atom": 19, "magnetic_order": "none"}, "notes_on_the_results": {"notes": ["The undoped crystal's own electrons and holes change the coefficient by 10 μV/K or more up to 10¹⁸ per cm³ at 900 K, and the second set's often at heavier doping and lower temperature too. Those values hang on the gap, and on giving electrons and holes the same relaxation time. r²SCAN usually makes a gap too narrow. HSE06 gives these bands a gap of 2.10 eV.", "The bands have a gap of 1.05 eV, against a gap of 1.05 eV without spin–orbit coupling.", "Within 0.3 eV of their bottom, the conduction bands have minima at Γ (one valley).", "The sums count the calculated bands' states within 1.2 eV of the band edges, with BoltzTraP2's limit on the Fermi function's argument (fd._FD_XMAX) set to 60. For the second set, our script finds the mean squared velocity at each energy in bins of 0.005 meV, on up to eight randomly shifted k-meshes.", "BoltzTraP2 interpolated the bands from 990 k-points that symmetry leaves distinct, and misses further points near the edges by about 1 meV. The crystal's lattice planes lie up to 11.5 Å apart, so each k-point near a band edge was put on a line of 16 across the zone, at right angles to those planes. As a check, the sums were repeated with lines of half as many, and with a Fourier series that is smoother from one line to the next, each time with other random shifts. That changes the given tables of Seebeck coefficients and conductivities by 1% or less, with a coefficient's size taken as at least 86 μV/K and at most 500.", "The undoped values hang on the gap, and the coefficient above all on the assumption that electrons and holes have the same relaxation time. At 600 K they hold only for a perfect crystal, since a real one's defects can outnumber so few carriers. At 300 K so few carriers cross the gap that they aren't given.", "A null Seebeck coefficient at one doping is where the Fermi level would lie over 0.5 eV beyond the gap, which wasn't calculated."]}, "run_times": {"this_property": ["r²SCAN+SOC single point with band energies, 3 runs (8 atoms, 98 k-points): from 7 s (bands at 58 k-points) to 18 s (bands at 158 k-points) on 16 vCPUs (AMD EPYC), summing to 33 s.", "r²SCAN+SOC single point with band energies, 4 runs (8 atoms, 98 k-points): from 42 s to 3.1 min (both of those: bands at 191 k-points) on 4 vCPUs (Intel Xeon), summing to 7.5 min.", "BoltzTraP2, band interpolation and Boltzmann transport, 3 runs (8 atoms, 9 bands): from 30 s (502 irreducible k-points) to 60 s (990 irreducible k-points) on 4 vCPUs (AMD EPYC), summing to 2.3 min.", "BoltzTraP2, band interpolation and search for valleys (8 atoms, 9 bands, 230 irreducible k-points): 5 s on 4 vCPUs (Intel Xeon).", "Together these used 49 vCPU-minutes."]}}